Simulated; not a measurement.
{"formula": "PH4I", "space_group": "P4/nmm", "property": "relaxed structure and formation energy", "method": {"name": "r²SCAN+rVV10", "program": "dft", "known_error": "On molecular and organic crystals with hydrogen in our tests, none with a Hubbard U, it put 14 formation energies 0.1 eV per atom below their measured enthalpies, and made volumes 5% too small, on average. Its competing phases and elements may have used any of our builds. Put on one zero, their energies agreed within 0.13 meV per atom in nine of ten, but about one magnetic run in fifty ended in another state."}, "notes": ["A learned potential took the relaxation's first steps, and DFT finished it. No distortion of lower symmetry was looked for, except any that an order of spins or orbitals brings, so the crystal may be unstable against one.", "The values with spin–orbit coupling rest on a further run, with no atom moved. All the others leave it out.", "The hull is built from a list of measured and predicted phases of these elements, in the same method. Most of those were relaxed by a learned potential and then loosely by DFT, which in a few left the potential's cell as it was.", "The formation energy leaves out zero-point energy, which matters with so much hydrogen.", "The cohesive energy is relative to free atoms, and not to free molecules.", "Our list of phases has no other structure of this formula, so none was compared.", "In a crystal of molecules, the gap in r²SCAN+rVV10 was typically 35 to 45% narrower than by G₀W₀ in our tests.", "With spin–orbit coupling a gap in r²SCAN+rVV10 is usually too narrow, so it needn't be nearer the real one than the gap without."], "structure": {"origin_choice": 2, "cell": {"a": 6.248, "c": 4.628}, "sites": [["P", "2a", 0.75, 0.25, 0], ["H", "8i", 0.25, 0.5674, 0.178], ["I", "2c", 0.25, 0.25, 0.6089]], "relaxed_in": "r²SCAN+rVV10", "before_relaxation": {"source": "a calculated one from the Materials Project", "space_group": "P4/nmm", "origin_choice": 2, "cell": {"a": 6.359, "c": 4.653}, "sites": [["P", "2a", 0.75, 0.25, 0], ["H", "8i", 0.25, 0.5712, 0.1765], ["I", "2c", 0.25, 0.25, 0.6072]]}}, "values": {"formation_energy_eV_per_atom": -0.143, "energy_above_hull_meV_per_atom": 0, "cohesive_energy_eV_per_atom": 2.53, "band_gap_eV": 4.23, "gap_is_direct": false, "least_direct_gap_eV": 4.31, "density_g_per_cm3": 2.98, "volume_Å3_per_atom": 15.05, "magnetic_order": "none", "formation_energy_with_spin_orbit_eV_per_atom": -0.139, "band_gap_with_spin_orbit_eV": 3.93, "least_direct_gap_with_spin_orbit_eV": 4.03, "dimensions_of_bonding": 0, "is_polar": false, "nearest_neighbours_Å": {"P–H": 1.41, "H–I": 2.81}, "neighbours": {"P": "4 H at 1.41 Å", "H": "1 P at 1.41 Å", "I": "4 H at 2.81 Å"}, "lowest_mixture_of_other_formulas": [{"formula": "PH3", "space_group": "Pnma", "share_of_atoms": 0.444, "formation_energy_eV_per_atom": -0.027, "structure_is_from": "our own calculations"}, {"formula": "(PH4)(I3)", "space_group": "Pnma", "share_of_atoms": 0.444, "formation_energy_eV_per_atom": -0.117, "structure_is_by_analogy": true}, {"formula": "H2", "space_group": "I4/mmm", "share_of_atoms": 0.111, "formation_energy_eV_per_atom": -0.004, "structure_is_from": "the Materials Project"}], "energy_above_that_mixture_meV_per_atom": -79}, "measured": ["Measured: density 2.86 g/cm³ (298 K).", "Measured: density 2.9 g/cm³.", "Measured: density 2.86 g/cm³ (tetragonal).", "Measured: formation enthalpy -70 kJ/mol, or -0.121 eV/atom (298 K, relative to white phosphorus).", "Measured: formation enthalpy -70 kJ/mol (298 K, relative to white phosphorus).", "Measured: formation enthalpy -69.8 kJ/mol (298 K)."], "notes_on_the_results": {"notes": ["The strongest bonds, judged by their lengths, form separate PH₄ groups and single I atoms, and the shortest contact between those is H–H at 2.80 Å. That joins two of one kind of part, and not parts of different kinds. Between atoms other than H it is P–I at 3.61 Å.", "The formation energy is relative to black P (measured enthalpies usually start from red P or else from white P, which lies higher), H₂ molecules and solid I₂.", "The relaxed crystal is itself among the listed phases, one from the Materials Project, and the Materials Project or the COD lists a sample in its space group.", "No moments survive from a start with parallel spins.", "The band gap is indirect, from Γ to A. The least direct gap lies at A."]}, "run_times": {"relaxation_and_ground_state": ["r²SCAN+rVV10 single point, 2 runs (12 atoms, 48 k-points): 5 s and 10 s (spin-polarised) on 4 vCPUs (AMD EPYC).", "r²SCAN+rVV10 relaxation (12 atoms, 48 k-points, 8 steps): 17 s on 4 vCPUs (AMD EPYC).", "r²SCAN+rVV10 relaxation (12 atoms, 200 k-points, 2 steps): 7 s on 16 vCPUs (AMD EPYC).", "r²SCAN+rVV10 single point with band energies, 2 runs (12 atoms, 48 k-points): 8 s (bands at 18 k-points) and 9 s (bands at 60 k-points) on 4 vCPUs (AMD EPYC).", "r²SCAN+rVV10+SOC single point with band energies, 2 runs (12 atoms, 48 k-points): 5 s (bands at 11 k-points) and 6 s (with a search for the band edges over many further k-points) on 16 vCPUs (AMD EPYC).", "Together these used 8.1 vCPU-minutes."]}}